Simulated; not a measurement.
{"material": "amorphous Ti₀.₈Ho₀.₂O₁.₁₆N₀.₅ on 4H-SiC", "family": "amorphous insulators on GaN and silicon carbide", "design": {"channel": "4H-SiC", "host": "Ti", "guest": "Ho", "share": 0.2, "nitrogen": 0.3}, "what": "one cell of amorphous Ti₀.₈Ho₀.₂O₁.₁₆N₀.₅", "formula": "Ho8Ti32N20O46", "method": "Quenched from the melt with the learned potential PET-MAD, which also gave the vibrations, and relaxed with its cell in r²SCAN (our DFT code). The gap with vibrations is from one snapshot, so its difference from the gap at rest is noisy. A gap is at Γ. It passes over one filled level for every 20 anions, and up to as many empty ones that are spread over fewer than ten atoms. The optical permittivity is from r²SCAN in VASP.", "check_against_measurements": {"summary": "Barriers for holes were compared with 18 photoemission values from three groups, mostly of simple oxides on GaN. A change of insulator within one group's values was 0.63 eV off, against 1.03 eV for predicting no change, but among the metal oxides alone it was hardly better than predicting no change. Barriers for electrons failed the same check (1.6 eV off, no better than no change), and oxynitrides, the interface's own dipole and the other properties are unchecked.", "properties": {"barrier for holes": {"bar": "missed, with an error in a change of 0.63 eV, where 0.5 was allowed and predicting no change gives 1.03", "least_change_taken_as_resolved": "0.65 eV"}}, "failed": {"barrier for electrons": "an error in a change of 1.63 eV, against a bar of 0.50 and 1.60 for predicting no change"}}, "known_limit": "Against 12 measured cases on GaN and SiC, ten of this method's conduction edges were within about 0.8 eV, as often high as low. MgO's was about 3 eV too low, and that of an oxide of Al and Ti 1.5 eV too high. So a change in the barrier for electrons between insulators was no better than predicting none. Where our DFT code holds a lanthanide's 4f shell in the core, it uses pslibrary's PAW files with an added f projector. That projector was set by agreement with VASP, so a repeat in VASP isn't wholly independent.", "caveats": ["The learned potential treated Ho as Y. DFT has Ho with its 4f shell in the core, so the edges leave out any 4f levels.", "By our own rule, a cell is partly crystallised if its cations' strongest Bragg peak is over half a perfect crystal's. Glassy ones have 0.15 to 0.4 of it, and some lie between.", "The hybrid's gaps of these glasses can miss those of real films by about 2 eV either way. Silica's is 9.9 eV against a measured 8.9 (Afanas'ev and Stesmans, 2000), and MgO's barriers on GaN are 2.3 eV for holes and 0.1 for electrons, against a measured 1.2 and 2.8 (Supardan and colleagues, 2019)."], "quench_ps": 14.4, "partly_crystallised": false, "gap_ev": {"r2scan": 2.565, "hse06": 3.498, "dielectric_dependent_pbe0": 3.549, "dielectric_dependent_pbe0_with_vibrations": 3.395}, "cations": {"Ho": {"anions_around": 7.375, "median_bond_angstrom": 2.328}, "Ti": {"anions_around": 5.344, "median_bond_angstrom": 1.973}}, "largest_force_left_ev_angstrom": 0.036, "structure_from_learned_potential": {"lattice_angstrom": [[10.934, 0.0, 0.0], [0.0, 10.934, 0.0], [0.0, 0.0, 10.934]], "sites_fractional": [["O", 0.3367, 0.6352, 0.5441], ["O", 0.8535, 0.1759, 0.569], ["O", 0.6913, 0.9854, 0.8648], ["O", 0.1351, 0.5022, 0.4302], ["O", 0.8663, 0.7472, 0.4879], ["O", 0.1146, 0.9548, 0.943], ["Ti", 0.4284, 0.6565, 0.8794], ["Ti", 0.9778, 0.4309, 0.3835], ["Ti", 0.1309, 0.5199, 0.7879], ["Ti", 0.1568, 0.0896, 0.0426], ["Ti", 0.4225, 0.9475, 0.9812], ["Ho", 0.7428, 0.5921, 0.4123], ["Ti", 0.8768, 0.6288, 0.901], ["N", 0.4774, 0.1095, 0.0319], ["O", 0.9587, 0.415, 0.7721], ["O", 0.4199, 0.3854, 0.5489], ["Ti", 0.4634, 0.3124, 0.3892], ["N", 0.3027, 0.9691, 0.1219], ["O", 0.6956, 0.904, 0.3517], ["Ti", 0.2277, 0.0513, 0.7527], ["O", 0.8145, 0.7688, 0.9625], ["O", 0.826, 0.1798, 0.8673], ["Ti", 0.24, 0.3883, 0.0558], ["Ho", 0.4906, 0.5546, 0.2111], ["O", 0.706, 0.3408, 0.6922], ["O", 0.0709, 0.1055, 0.7362], ["N", 0.0249, 0.6763, 0.8123], ["O", 0.9146, 0.8093, 0.2293], ["O", 0.2722, 0.144, 0.892], ["Ti", 0.6309, 0.6473, 0.6969], ["Ti", 0.6055, 0.4484, 0.955], ["Ti", 0.5429, 0.8383, 0.2452], ["O", 0.5283, 0.2347, 0.2392], ["Ti", 0.3258, 0.0334, 0.4551], ["O", 0.7609, 0.4863, 0.9067], ["O", 0.3507, 0.4626, 0.3448], ["N", 0.0405, 0.2559, 0.4172], ["O", 0.378, 0.8755, 0.5774], ["Ti", 0.2049, 0.5283, 0.2719], ["O", 0.5637, 0.2132, 0.4785], ["O", 0.493, 0.2383, 0.7381], ["N", 0.9055, 0.4687, 0.5326], ["Ti", 0.6641, 0.8393, 0.9353], ["Ti", 0.1665, 0.7786, 0.8881], ["O", 0.1371, 0.4258, 0.9321], ["Ti", 0.2553, 0.7537, 0.6334], ["N", 0.5725, 0.8824, 0.0756], ["Ho", 0.9318, 0.0138, 0.8712], ["N", 0.8652, 0.8929, 0.6795], ["N", 0.6225, 0.003, 0.5768], ["Ho", 0.6948, 0.1488, 0.7124], ["N", 0.3165, 0.1888, 0.3577], ["O", 0.2008, 0.8808, 0.7452], ["Ti", 0.8214, 0.4659, 0.6756], ["N", 0.1862, 0.4261, 0.6606], ["O", 0.5946, 0.4309, 0.3482], ["O", 0.5151, 0.5998, 0.0096], ["N", 0.2631, 0.6501, 0.7855], ["N", 0.4681, 0.993, 0.3276], ["N", 0.6227, 0.7697, 0.5804], ["Ti", 0.1564, 0.2279, 0.2817], ["N", 0.1372, 0.6925, 0.2585], ["N", 0.7398, 0.1263, 0.2891], ["O", 0.8408, 0.9994, 0.0831], ["O", 0.3974, 0.7487, 0.2283], ["O", 0.6264, 0.4351, 0.1225], ["Ti", 0.3984, 0.112, 0.1937], ["Ti", 0.9894, 0.6729, 0.1672], ["Ti", 0.2581, 0.7977, 0.1351], ["Ti", 0.6951, 0.3146, 0.2403], ["N", 0.5474, 0.7702, 0.8163], ["O", 0.9445, 0.5575, 0.0382], ["Ho", 0.0435, 0.8312, 0.3941], ["Ti", 0.2794, 0.4838, 0.5279], ["O", 0.1007, 0.7467, 0.5712], ["Ho", 0.6903, 0.1246, 0.0299], ["O", 0.6207, 0.6911, 0.2817], ["Ti", 0.7487, 0.8767, 0.5418], ["O", 0.2819, 0.105, 0.6072], ["N", 0.8026, 0.6378, 0.7263], ["O", 0.0385, 0.1801, 0.9815], ["Ho", 0.0418, 0.2741, 0.6323], ["Ti", 0.5155, 0.8969, 0.6691], ["O", 0.8246, 0.3395, 0.3484], ["Ti", 0.6097, 0.0661, 0.3988], ["O", 0.2671, 0.2221, 0.1214], ["N", 0.5182, 0.5178, 0.7843], ["O", 0.3872, 0.3672, 0.9646], ["O", 0.6472, 0.5198, 0.5797], ["O", 0.298, 0.5317, 0.1198], ["O", 0.6056, 0.2831, 0.9282], ["O", 0.4281, 0.983, 0.807], ["Ti", 0.8835, 0.1764, 0.4096], ["O", 0.1027, 0.7478, 0.0444], ["O", 0.0893, 0.0988, 0.2039], ["O", 0.928, 0.0053, 0.3794], ["Ti", 0.9363, 0.744, 0.6583], ["Ti", 0.4344, 0.2219, 0.8993], ["Ho", 0.9235, 0.3441, 0.9709], ["N", 0.329, 0.7816, 0.9767], ["N", 0.1204, 0.3931, 0.2073], ["O", 0.9124, 0.563, 0.2895], ["Ti", 0.5419, 0.3936, 0.6704], ["O", 0.2036, 0.9498, 0.4048], ["O", 0.7935, 0.2813, 0.109], ["Ti", 0.8267, 0.9684, 0.2458]]}, "structure_after_r2scan": {"lattice_angstrom": [[10.911, -0.158, 0.444], [-0.158, 10.725, 0.043], [0.444, 0.043, 11.064]], "sites_fractional": [["O", 0.3467, 0.6502, 0.5262], ["O", 0.8703, 0.1823, 0.6073], ["O", 0.7092, 0.9959, 0.8767], ["O", 0.1439, 0.4988, 0.4264], ["O", 0.8826, 0.7542, 0.5005], ["O", 0.0922, 0.9431, 0.9544], ["Ti", 0.4346, 0.6591, 0.8671], ["Ti", 0.9727, 0.4388, 0.4024], ["Ti", 0.1371, 0.5196, 0.7859], ["Ti", 0.1425, 0.0745, 0.0519], ["Ti", 0.4206, 0.9525, 0.9706], ["Ho", 0.7327, 0.6467, 0.4079], ["Ti", 0.868, 0.6279, 0.9113], ["N", 0.4675, 0.1118, 0.0363], ["O", 0.9733, 0.407, 0.7799], ["O", 0.4267, 0.39, 0.5277], ["Ti", 0.4531, 0.2996, 0.3777], ["N", 0.2869, 0.9574, 0.1255], ["O", 0.6862, 0.906, 0.3109], ["Ti", 0.2058, 0.0584, 0.7515], ["O", 0.8068, 0.7743, 0.9646], ["O", 0.827, 0.1985, 0.8898], ["Ti", 0.2391, 0.3776, 0.0476], ["Ho", 0.4967, 0.5435, 0.1938], ["O", 0.7042, 0.3519, 0.674], ["O", 0.0565, 0.1185, 0.7616], ["N", 0.0234, 0.6723, 0.8176], ["O", 0.9247, 0.8173, 0.2355], ["O", 0.2743, 0.1115, 0.8935], ["Ti", 0.6421, 0.6575, 0.6833], ["Ti", 0.5911, 0.4367, 0.9389], ["Ti", 0.5324, 0.8348, 0.2299], ["O", 0.5581, 0.1963, 0.2558], ["Ti", 0.3268, 0.0504, 0.4615], ["O", 0.7609, 0.4731, 0.9066], ["O", 0.3536, 0.4529, 0.3294], ["N", 0.0395, 0.2536, 0.4241], ["O", 0.3908, 0.902, 0.586], ["Ti", 0.2072, 0.5203, 0.2628], ["O", 0.4898, 0.165, 0.4768], ["O", 0.4853, 0.2493, 0.717], ["N", 0.9307, 0.4763, 0.5566], ["Ti", 0.6612, 0.8414, 0.9266], ["Ti", 0.1638, 0.7788, 0.8875], ["O", 0.1403, 0.4289, 0.9329], ["Ti", 0.2645, 0.7628, 0.6265], ["N", 0.5569, 0.8794, 0.0604], ["Ho", 0.9183, 0.0207, 0.8936], ["N", 0.8841, 0.895, 0.6936], ["N", 0.6537, 0.0227, 0.5726], ["Ho", 0.6958, 0.1601, 0.7352], ["N", 0.3061, 0.1877, 0.3412], ["O", 0.1932, 0.8883, 0.7436], ["Ti", 0.8365, 0.4586, 0.6985], ["N", 0.2001, 0.4354, 0.6542], ["O", 0.5937, 0.4159, 0.3296], ["O", 0.5246, 0.5994, 0.9916], ["N", 0.2667, 0.6612, 0.7755], ["N", 0.4574, 0.9769, 0.3179], ["N", 0.6471, 0.7866, 0.569], ["Ti", 0.1429, 0.2202, 0.2796], ["N", 0.1362, 0.6857, 0.2561], ["N", 0.7595, 0.13, 0.3221], ["O", 0.824, 0.0161, 0.0939], ["O", 0.3919, 0.7302, 0.2131], ["O", 0.5782, 0.3912, 0.0906], ["Ti", 0.3829, 0.0919, 0.1896], ["Ti", 0.9871, 0.6699, 0.1752], ["Ti", 0.2585, 0.7803, 0.1268], ["Ti", 0.7152, 0.3014, 0.2741], ["N", 0.5543, 0.7774, 0.8009], ["O", 0.9258, 0.5608, 0.0493], ["Ho", 0.0532, 0.8319, 0.396], ["Ti", 0.2888, 0.4933, 0.512], ["O", 0.1105, 0.7451, 0.5705], ["Ho", 0.6758, 0.1504, 0.0421], ["O", 0.6135, 0.6861, 0.2664], ["Ti", 0.7963, 0.9063, 0.5567], ["O", 0.2482, 0.1336, 0.606], ["N", 0.8044, 0.6334, 0.7331], ["O", 0.0372, 0.1793, 0.0001], ["Ho", 0.0638, 0.2724, 0.6302], ["Ti", 0.5375, 0.9107, 0.6564], ["O", 0.8239, 0.3375, 0.3917], ["Ti", 0.6012, 0.0587, 0.387], ["O", 0.2531, 0.2091, 0.117], ["N", 0.5145, 0.5244, 0.7671], ["O", 0.3833, 0.3537, 0.9404], ["O", 0.6422, 0.5383, 0.5564], ["O", 0.3063, 0.5192, 0.1084], ["O", 0.6036, 0.2609, 0.8948], ["O", 0.4783, 0.0117, 0.8089], ["Ti", 0.8831, 0.1731, 0.4454], ["O", 0.1078, 0.7264, 0.0431], ["O", 0.0645, 0.0803, 0.2185], ["O", 0.9079, 0.9891, 0.4246], ["Ti", 0.9477, 0.7395, 0.6663], ["Ti", 0.4344, 0.2065, 0.8752], ["Ho", 0.9311, 0.3473, 0.978], ["N", 0.3294, 0.7862, 0.9613], ["N", 0.1158, 0.3878, 0.2044], ["O", 0.9036, 0.5682, 0.3074], ["Ti", 0.5425, 0.4067, 0.6478], ["O", 0.206, 0.9516, 0.4288], ["O", 0.7942, 0.2982, 0.1282], ["Ti", 0.8351, 0.9779, 0.2489]]}, "run_times": ["r²SCAN and HSE06 on the channel's crystal in our DFT code (8 atoms): 8 s on 16 vCPUs (Intel Xeon).", "melt, quench and vibrations of the glass with PET-MAD, 6 runs (106 atoms): 894 to 1,368 s each on 4 vCPUs (AMD EPYC, Intel Xeon).", "r²SCAN relaxation of the glass in our DFT code, 6 runs (106 atoms): 441 to 1,061 s each on 16 vCPUs (AMD EPYC, Intel Xeon).", "levels of the glass in our DFT code, once with HSE06 and twice with dielectric-dependent PBE0, 6 runs (106 atoms): 370 to 602 s each on 16 vCPUs (AMD EPYC, Intel Xeon).", "melt and quench of the insulator on the channel with PET-MAD, 10 runs (279 atoms): 581 to 1,340 s each on 16 vCPUs (AMD EPYC, Intel Xeon).", "r²SCAN relaxation of the stack in our DFT code, 10 runs (375 atoms): 239 to 517 s each on 16 vCPUs (AMD EPYC, Intel Xeon)."]}